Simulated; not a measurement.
{"formula": "K2SrHfTe4", "space_group": "P2/m", "property": "Bader charges", "method": {"name": "r²SCAN+rVV10, with Bader's analysis of the density", "program": "our DFT code", "known_error": "In our tests on over 100 crystals, our DFT code's and VASP's mean charges of an element differed by 0.01 e in the median, and by about 0.3 e at most, in perchlorates, where our DFT code's match a calculation with all the electrons."}, "notes": ["Sites are numbered by element in the order of the structure's list, and are given only where an element's atoms differ by 0.05 e or more.", "A Bader charge is not an oxidation state: in a salt it's usually smaller, and in an alloy it also counts how the atoms share the space.", "Our own script averages the atoms' charges, and gives any maximum of the density on a bond between two like atoms of a non-metal or metalloid to those atoms.", "The values leave out spin–orbit coupling.", "The remaining notes are on the crystal's structure and ground state.", "Without spin–orbit coupling, a narrow gap in r²SCAN+rVV10 of a compound of Sb, Te, Hg or Tl can be too wide as well as too narrow.", "With spin–orbit coupling a gap in r²SCAN+rVV10 is usually too narrow, so it needn't be nearer the real one than the gap without."], "values": {"mean_charges_e": {"K": 0.79, "Sr": 1.44, "Hf": 1.92, "Te": -1.24}, "charges_of_unlike_sites_e": {"Te1": -1.27, "Te2": -1.2}, "mean_basin_volumes_Å3": {"K": 22.8, "Sr": 19.8, "Hf": 15.8, "Te": 50.2}}, "structure": {"cell": {"a": 7.926, "b": 4.41, "c": 8.433, "beta": 106.87}, "sites": [["K", "1a", 0, 0, 0], ["K", "1e", 0.5, 0.5, 0], ["Sr", "1f", 0, 0.5, 0.5], ["Hf", "1g", 0.5, 0, 0.5], ["Te", "2m", 0.2721, 0, 0.7132], ["Te", "2n", 0.2925, 0.5, 0.2972]], "relaxed_in": "r²SCAN+rVV10", "starting_structure": "a calculated one from the Alexandria database"}, "ground_state": {"method": "r²SCAN+rVV10", "program": "our DFT code", "energy_above_hull_meV_per_atom": 33, "magnetic_order": "none"}, "run_times": {"this_property": ["Our DFT code, r²SCAN+rVV10 single point with Bader charges (8 atoms, 140 k-points): 33 s on 4 vCPUs (Intel Xeon)."]}}